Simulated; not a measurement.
{"formula": "Ba4AgAuO6", "space_group": "Cmcm", "property": "point defect", "of": {"defect": "interstitial O"}, "method": {"name": "HSE06 supercell at one k-point, with the atoms held where r²SCAN left them after a search in PBEsol, and corrected for its size", "program": "VASP 6.6.1, with our DFT code for the band gap and the permittivities, and pydefect 0.10.1 for the correction"}, "notes": ["Charges from 0 to −2 were calculated, in a supercell of 72 atoms whose images lie 10.9 Å apart. There, at one mean-value k-point, away from Γ, VASP relaxed nine defect structures with PBEsol, and then, with r²SCAN, the best at each charge that the defect held. A relaxation stops, often at its first step in the second functional, once it is predicted to gain under 4 meV more in the first or 8 meV in the second, and that gain is counted. One that runs out of steps may have up to 50 meV left. The size correction (after Kumagai and Oba) uses a static permittivity of 12 to 20 by axis.", "VASP then ran HSE06 on four of the defect's structures and on the perfect cell, with the atoms held. Those are the states that were stable in r²SCAN or might become so, and the hybrid hasn't tested any other charge. The valence-band top is the perfect cell's highest level, moved by r²SCAN's step from its k-point to the true top, and the gap of 3.1 eV is HSE06's by our DFT code. These values leave out spin–orbit coupling, which hardly changes the ground state's gap.", "Each charge's spin was chosen at a k-point that splits degenerate levels, and in PBEsol unless another came close there, so a higher one may be the true one. Only its likeliest places were calculated, so a lower one may have been missed. Only the nearest neighbours are listed, so longer bonds may be left out.", "The remaining notes are on the crystal's structure and ground state.", "r²SCAN puts Cu's and Ag's filled d levels too high, so such a compound's gap is typically 0.8 to 1.5 eV too narrow, and can close."], "caution": "Some of these results are doubtful; see the notes after them.", "values": {"host_band_gap_eV": 3.06, "stable_charges": [0, -1, -2], "further_charges_may_be_stable": true, "transition_levels": [{"charges": "0/-1", "above_valence_band_eV": 1.46, "below_conduction_band_eV": 1.6}, {"charges": "-1/-2", "above_valence_band_eV": 2.26, "below_conduction_band_eV": 0.8}]}, "structure": {"cell": {"a": 13.258, "b": 5.807, "c": 11.431}, "sites": [["Ag", "4c", 0, 0.4052, 0.25], ["Ba", "8e", 0.3536, 0, 0], ["Ba", "8g", 0.1457, 0.9338, 0.25], ["Au", "4a", 0, 0, 0], ["O", "8e", 0.1538, 0, 0], ["O", "8f", 0, 0.27, 0.6089], ["O", "8g", 0.1598, 0.4022, 0.25]], "relaxed_in": "r²SCAN", "starting_structure": "a measured one from the Crystallography Open Database"}, "ground_state": {"method": "r²SCAN", "program": "our DFT code", "energy_above_hull_meV_per_atom": 0, "magnetic_order": "none"}, "notes_on_the_results": {"notes": ["As the Fermi level rises through the gap, the defect's charge goes from 0 to −1, then −2. (0/−1) lies 1.46 eV above the valence-band top and 1.60 eV below the conduction-band bottom. (−1/−2) lies 2.26 eV above the valence-band top and 0.80 eV below the conduction-band bottom. No positive state was found to be stable in the gap.", "Counting from the valence-band top, the study from r²SCAN's energies, in the same gap, has (0/−1) at 0.98 eV; (−1/−2) at 2.22 eV.", "At a charge of −2, it has 1 Ag at 2.08 Å, 1 Au at 2.35 Å and 4 Ba at 2.62 to 2.78 Å. At a charge of −1, with one unpaired electron and 58% of the atoms' spin on one Ag and one O, it has 1 Ag at 2.03 Å, 1 Au at 2.35 Å and 4 Ba at 2.65 to 2.83 Å. At a charge of 0, it has 1 O at 1.49 Å.", "At a charge of 0, HSE06 leaves a force of 0.9 eV/Å, net of any in the perfect cell, on an atom, so that state might gain up to some tenths of an eV by relaxing.", "No run was made at a positive charge, since the search stops where PBEsol shows no level of the defect's own for more holes, so such a state isn't ruled out.", "In the study in r²SCAN, the last electron at a charge of −2 is bound hardly more deeply, if at all, than one that traps itself in the perfect crystal, which gains 0.78 eV with its self-interaction avoided. So it may belong or pass to the host, and that charge may not be stable. HSE06 often makes so wide a gap too narrow, by a few tenths of an eV or, in the widest, by over 2 eV, so levels may lie further from one edge or both than is given, and one just inside the true gap may be missed."], "on_the_method": {"known_error": "This sort of defect wasn't checked systematically, but donors' levels deeper than 0.1 eV were 0.3 eV from measured ones on average, and anion vacancies' 0.5 eV."}}, "run_times": {"this_property": ["Our DFT code, r²SCAN single point (24 atoms, 24 k-points): 23 s on 4 vCPUs (AMD EPYC).", "Our DFT code, HSE06 single point with band energies (24 atoms, 24 k-points, bands at 5 k-points): 4.9 min on 16 vCPUs (AMD EPYC).", "Our DFT code, r²SCAN single point with band energies (24 atoms, 75 k-points, bands at 4 k-points): 11 s on 16 vCPUs (AMD EPYC).", "Our DFT code, r²SCAN DFPT Γ-point phonons, permittivity and Born charges with their ground state (24 atoms, 40 k-points, further k-points of its own for the field's response): 8.4 min on 16 vCPUs (Intel Xeon).", "pydefect, finite-size charge corrections, 13 runs: 2 to 6 s each on 4 vCPUs (AMD EPYC), summing to 38 s.", "Its runs, timed or not, include those on the perfect crystal, and the semilocal search for the defect's structures."]}}